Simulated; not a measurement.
{"formula": "CsAsTe2", "space_group": "P2_1/c", "property": "Bader charges", "method": {"name": "r²SCAN+rVV10, with Bader's analysis of the density", "program": "our DFT code", "known_error": "In our tests on over 100 crystals, our DFT code's and VASP's mean charges of an element differed by 0.01 e in the median, and by about 0.3 e at most, in perchlorates, where our DFT code's match a calculation with all the electrons."}, "notes": ["Sites are numbered by element in the order of the structure's list, and are given only where an element's atoms differ by 0.05 e or more.", "A Bader charge is not an oxidation state: in a salt it's usually smaller, and in an alloy it also counts how the atoms share the space.", "Our own script averages the atoms' charges, and gives any maximum of the density on a bond between two like atoms of a non-metal or metalloid to those atoms.", "The values leave out spin–orbit coupling.", "The remaining notes are on the crystal's structure and ground state.", "Without spin–orbit coupling, a narrow gap in r²SCAN+rVV10 of a compound of Sb, Te, Hg or Tl can be too wide as well as too narrow."], "structure": {"cell": {"a": 7.657, "b": 10.553, "c": 7.749, "beta": 102.29}, "sites": [["Cs", "4e", 0.1886, 0.0635, 0.2784], ["As", "4e", 0.4104, 0.6653, 0.3683], ["Te", "4e", 0.1813, 0.7434, 0.0413], ["Te", "4e", 0.3254, 0.072, 0.801]], "relaxed_in": "r²SCAN+rVV10", "starting_structure": "a calculated one from the Alexandria database"}, "values": {"mean_charges_e": {"Cs": 0.78, "As": 0.11, "Te": -0.44}, "charges_of_unlike_sites_e": {"Te1": -0.4, "Te2": -0.49}, "mean_basin_volumes_Å3": {"Cs": 38.7, "As": 25.3, "Te": 44.5}}, "ground_state": {"method": "r²SCAN+rVV10", "program": "our DFT code", "energy_above_hull_meV_per_atom": 32, "magnetic_order": "none"}, "run_times": {"this_property": ["Our DFT code, r²SCAN+rVV10 single point with Bader charges (16 atoms, 72 k-points): 33 s on 16 vCPUs (Intel Xeon)."]}}